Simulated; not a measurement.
{"formula": "Rb2InNpCl6", "space_group": "P2_1/c", "property": "Bader charges", "method": {"name": "r²SCAN+U (U = 1 eV on Np), with Bader's analysis of the density", "program": "our DFT code", "known_error": "In our tests on over 100 crystals, our DFT code's and VASP's mean charges of an element differed by 0.01 e in the median, and by about 0.3 e at most, in perchlorates, where our DFT code's match a calculation with all the electrons."}, "notes": ["A Bader charge is not an oxidation state: in a salt it's usually smaller, and in an alloy it also counts how the atoms share the space.", "Our own script averages the atoms' charges, and gives any maximum of the density on a bond between two like atoms of a non-metal or metalloid to those atoms.", "The values leave out spin–orbit coupling.", "The remaining notes are on the crystal's structure and ground state.", "The ground state's moments on neptunium are the spins alone, without the orbital moments that spin–orbit coupling brings. The real moments on neptunium, and their order, may be quite different, or they may vanish.", "With spin–orbit coupling a gap in r²SCAN+U is usually too narrow, so it needn't be nearer the real one than the gap without.", "r²SCAN+U can choose the wrong magnetic order, or give one to a crystal that really has none."], "caution": "The crystal's structure or ground state is in some doubt; see the notes after the results.", "values": {"mean_charges_e": {"Rb": 0.88, "In": 0.81, "Np": 2.1, "Cl": -0.78}, "mean_basin_volumes_Å3": {"Rb": 29.7, "In": 31.5, "Np": 21.1, "Cl": 37.4}}, "structure": {"cell": {"a": 7.618, "b": 8.294, "c": 13.089, "beta": 123.25}, "sites": [["Rb", "4e", 0.2149, 0.0783, 0.7472], ["In", "2a", 0, 0, 0], ["Np", "2d", 0.5, 0, 0.5], ["Cl", "4e", 0.1535, 0.1783, 0.4455], ["Cl", "4e", 0.2656, 0.7197, 0.4336], ["Cl", "4e", 0.3902, 0.0537, 0.2647]], "relaxed_in": "r²SCAN+U (U = 1 eV on Np)", "starting_structure": "a calculated one from the Alexandria database"}, "ground_state": {"method": "r²SCAN+U", "program": "our DFT code", "energy_above_hull_meV_per_atom": 45, "magnetic_order": "ferromagnetic", "kind_of_order_is_decided_in_this_method": false}, "notes_on_the_results": {"notes": ["The basins leave out 3% of the cell, where the density is under 0.001 electrons per bohr³.", "The remaining notes are on the crystal's structure and ground state.", "The magnetic order is undecided, since the lowest states are too close to rank with confidence. The spins lie 7.6 Å or more apart and hardly couple, so they would be paramagnetic at all but the lowest temperatures."]}, "run_times": {"this_property": ["Our DFT code, r²SCAN+U single point with Bader charges (20 atoms, 60 k-points, spin-polarised): 83 s on 16 vCPUs (Intel Xeon)."]}}